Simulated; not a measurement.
{"title": "Co-reactant's ligand exchange, on hydroxylated wurtzite ZnO(0001), with 5.6 bridging OH per nm²: first Sn(tBu)(NMe₂)₃ binds at O–H and loses NMe₂ as HNMe₂; and in this step H₂O replaces the grafted group's NMe₂ with OH, releasing HNMe₂", "sort": "co-reactant's ligand exchange", "process": "Steps of this sort occur in a co-reactant's half-cycle of atomic layer deposition. These molecules and this surface are one of many combinations that were calculated for comparison, and need not be a working process.", "equation": "O–Sn(tBu)(NMe₂)₂* + H₂O → O–Sn(tBu)(NMe₂)(OH)* + HNMe₂", "notation": "A star marks what is bound to the surface. The atoms before a grafted atom count the surface's hydrogens that its ligands have taken, and it may be bonded to more. tBu is tert-butyl and NMe₂ is dimethylamido.", "surface": "hydroxylated wurtzite ZnO(0001), with 5.6 bridging OH per nm², carrying the product of O–H* + Sn(tBu)(NMe₂)₃ → O–Sn(tBu)(NMe₂)₂* + HNMe₂. Its Sn atom is bonded to one O and one OH of the face's own", "molecules": ["Sn(tBu)(NMe₂)₃, (tert-butyl)tris(dimethylamido)tin", "H₂O, water", "HNMe₂, dimethylamine"], "series": [{"series": "on several surfaces: first Sn(tBu)(NMe₂)₃ binds at X–H and loses NMe₂ as HNMe₂; and in this step H₂O replaces the grafted group's NMe₂ with OH, releasing HNMe₂", "what_changes": "the surface", "here": "hydroxylated wurtzite ZnO(0001), with 5.6 bridging OH per nm²"}, {"series": "on hydroxylated wurtzite ZnO(0001), with 5.6 bridging OH per nm²: first a precursor of Sn binds at O–H and loses NMe₂ as HNMe₂; and in this step H₂O replaces the grafted group's NMe₂ with OH, releasing HNMe₂", "what_changes": "the rest of the precursor", "here": "Sn(tBu)(NMe₂)₃"}], "method": {"slab": "The slab was cut from the bulk crystal, with 4 bilayers, of which the lowest 2 are held. It has one OH for every two top Zn, at places that were sought with the learned potential PET-MAD and ranked in r²SCAN+rVV10. Its back has H on half of the O, which fills its bands. The cell has r²SCAN+rVV10's own lattice constants. The slab is undoped, so the field of the crystal's spontaneous polarisation isn't screened by carriers. For this record DFT relaxed all but the 54 held atoms of the slab's 145 (SnZn₄₈C₈H₃₂N₂O₅₄), in a periodic cell of 11.17 by 11.17 Å at 120° (1.08 nm²) that is 30 Å high.", "dft": "Plane-wave PAW DFT in our DFT code, with a cutoff of 540 eV (around which the plane waves fade out), the Γ point alone, Gaussian smearing of 0.01 eV and a dipole correction. Each gas is one molecule in a box, at the same cutoff. Structures were converged on r²SCAN+rVV10's own forces, to 0.03 eV/Å unless a doubt says otherwise, by our optimiser, in which a learned potential only chooses the next point. Each energy is then a single point with a search for lower electronic states, magnetic ones included. The values in HSE06-D3(BJ), rev-vdW-DF2, RPBE and ωB97M-V are such single points on r²SCAN+rVV10's structures, and not those methods' own minima or saddles. RPBE has no dispersion term, so can put a state that dispersion binds, as it does a large adsorbed molecule, far too high.", "search": "Paths were searched with the potential PET-MAD (PET-MAD-S 1.6, learned from r²SCAN without spin), with D3(BJ) added. From 8 choices of reacting atoms it relaxed 293 poses with the bonds half made, tried to climb from 48 of them to saddles, and drove the bonds from 30 other starts, and found 8 paths, repeats included. The choices were of these sorts: at the grafted Sn, with the molecule's hydrogen going straight to the NMe₂; at the grafted Sn, with the molecule's proton passed on by an OH bonded to three Zn; at the grafted Sn, with the molecule's proton passed on by an OH bonded to two Zn; at the grafted Sn, with the molecule's proton passed on by an OH bonded to one Sn and one Zn. A second learned potential made 154 further searches for saddles and relaxed 200 poses of the adsorbed gas. The path that is given began as the second potential's proposal. 5 of the lowest paths were then tried in DFT. The record gives one that runs downhill from the gas if there is one, and otherwise the lowest, preferring those without side reactions. Each saddle has a negative curvature in DFT, and was followed down on both sides. A lower path, or another reaction altogether, may exist. Any barrier between the gas and the path's start wasn't searched for in DFT.", "zero_point_terms": "They are harmonic, from the vibrations of 17 atoms at and around the reacting bonds, with all the others held. Each is for r²SCAN+rVV10's own states, and needn't suit a method whose value is between others. None is given for a value whose free molecule isn't wholly among those atoms.", "warnings": "The optimiser's points go through the program's interface for dynamics, which can warn of a trajectory's energy whenever the search jumps to an unrelated structure. A real change of electronic state at a given structure shows against its single point, and is then listed as a doubt."}, "known_errors": ["This sort of step missed our check against measurements. Against 4 measured apparent activation energies, of silanes with silica's OH and of water with Al–CH₃, with zero-point terms added, r²SCAN+rVV10 was off by 0.27 eV on average (31% of their mean size), and too low in 2. On the same structures the error was 0.26 eV (30%) in HSE06-D3(BJ), 0.28 eV (33%) in rev-vdW-DF2, 0.48 eV (56%) in RPBE. Of 5 differences over 0.3 eV between those cases, r²SCAN+rVV10 had the right sign in 3, and was off by 0.45 eV (55%) on average. One reference was measured in supercritical CO₂, and one is our slope through two measured rates. No barrier of a metal precursor, or on a nitride, was checked. As a rough test of energies, one molecule's ligand exchanges in r²SCAN+rVV10 released this share of a whole cycle's measured heat, which includes the film's condensation: 72% for Al₂O₃.", "In 97 random steps of this kind, searched with one potential, a second search with twice the tries found a path more than 0.1 eV lower, or one with no barrier, in 16, where barriers averaged 0.9 eV. Three slower ones hadn't ended, and neither search can find a mechanism that wasn't among its routes.", "On our structures, mostly of non-metals, VASP's single points repeated 133 of r²SCAN+rVV10's barriers to 0.008 eV on average (1% of their mean size), and 159 reaction energies to 0.012 eV (1%). A finer k-mesh moved such values by under 0.01 eV on average (under 1%), and by 0.17 eV at most.", "Energies are electronic ones, extrapolated to no smearing, with no zero-point, thermal or entropy terms and no spin–orbit coupling. They hold for this slab and coverage, and the slab's size wasn't varied for this case."], "doubts": ["Some of these results are doubtful; see the notes after them."], "reacting_bonds": {"site_and_mechanism": "at the grafted Sn, with the molecule's proton passed on by an OH bonded to one Sn and one Zn", "bonds_to_form": ["Sn114–O146", "H147–O106", "H111–N129"], "bonds_to_break": ["O146–H147", "O106–H111"], "bonds_free_to_break_or_stay": ["Zn94–N129", "Sn114–N129"]}, "outcome": "Two saddles were found on the path. The path's largest rise is from the adsorbed complex to the products apart.", "values": [{"quantity": "barrier", "definition": "The energy of saddle 1 less that of the adsorbed complex. It's the path's largest rise from a minimum to a later saddle. The path itself starts 0.32 eV above the latter, and no barrier between those two was calculated.", "eV": {"r²SCAN+rVV10": 0.91, "HSE06-D3(BJ)": 0.86, "rev-vdW-DF2": 0.67, "RPBE": 0.36, "ωB97M-V": 0.96}, "agreement": "The slab's 4 methods with dispersion span 0.29 eV, or 32% of r²SCAN+rVV10's value.", "zero_point_term_to_add_eV": {"r²SCAN+rVV10": 0.0}}, {"quantity": "saddle's energy from the gas", "definition": "The energy of saddle 1 less that of the reactants apart. It's negative where the saddle lies below the gas's level.", "eV": {"r²SCAN+rVV10": -0.05, "HSE06-D3(BJ)": 0.02, "rev-vdW-DF2": -0.1, "RPBE": 0.16, "ωB97M-V": 0.04}, "agreement": "The slab's 4 methods with dispersion disagree on the sign, and span 0.14 eV. RPBE, without dispersion, has the opposite sign to r²SCAN+rVV10.", "zero_point_term_to_add_eV": {"r²SCAN+rVV10": 0.07}}, {"quantity": "reverse barrier", "definition": "The energy of saddle 1 less that of intermediate 1. It's the largest such rise on the way back from the path's end.", "eV": {"r²SCAN+rVV10": 0.67, "HSE06-D3(BJ)": 0.7, "rev-vdW-DF2": 0.59, "RPBE": 0.54, "ωB97M-V": 0.64}, "agreement": "The slab's 4 methods with dispersion span 0.11 eV, or 16% of r²SCAN+rVV10's value.", "zero_point_term_to_add_eV": {"r²SCAN+rVV10": -0.03}}, {"quantity": "largest rise", "definition": "Each method's own largest rise from one state to a later one, between the reactants and the products, among the states that it calculated. In r²SCAN+rVV10 it's from the adsorbed complex to the products apart.", "eV": {"r²SCAN+rVV10": 1.36, "HSE06-D3(BJ)": 1.24, "rev-vdW-DF2": 1.07, "RPBE": 0.36, "ωB97M-V": 1.36}, "agreement": "The slab's 4 methods with dispersion span 0.29 eV, or 21% of r²SCAN+rVV10's value."}, {"quantity": "adsorption energy", "definition": "The energy of the adsorbed complex less that of the reactants apart. It's negative where the gas binds, before it reacts. Only places near the reacting sites were searched.", "eV": {"r²SCAN+rVV10": -0.96, "HSE06-D3(BJ)": -0.85, "rev-vdW-DF2": -0.77, "RPBE": -0.2, "ωB97M-V": -0.92}, "agreement": "The slab's 4 methods with dispersion agree on the sign, and span 0.19 eV, or 20% of r²SCAN+rVV10's value. RPBE, without dispersion, has the same sign as r²SCAN+rVV10.", "zero_point_term_to_add_eV": {"r²SCAN+rVV10": 0.07}}, {"quantity": "reaction energy", "definition": "The energy of the products apart less that of the reactants apart. It's negative where the step releases energy. The surface after was relaxed from this path's end, and may not be in its lowest form.", "eV": {"r²SCAN+rVV10": 0.4, "HSE06-D3(BJ)": 0.39, "rev-vdW-DF2": 0.3, "RPBE": -0.52, "ωB97M-V": 0.44}, "agreement": "The slab's 4 methods with dispersion agree on the sign, and span 0.14 eV, or 35% of r²SCAN+rVV10's value. RPBE, without dispersion, has the opposite sign to r²SCAN+rVV10."}, {"quantity": "reaction energy to the lowest product found", "definition": "The same equation's energy, to the lowest product of a separate search over sites and conformers, which a learned potential proposed and DFT relaxed. No path to that product was calculated. This case's series take this value. Its route or site, before it relaxed: at the grafted Sn, with the molecule's hydrogen going straight to the NMe₂. In it Zn102 is bonded to O85, O84, O90 and O106; Sn114 is bonded to O105, O106, C116, O146 and N129; O146 is bonded to H148, Zn93 and Sn114. The surface has also rebuilt (Zn92–O103 formed, and Zn92–O106, Zn93–O107 and Zn95–O103 parted), which the value includes.", "eV": {"r²SCAN+rVV10": -0.74, "HSE06-D3(BJ)": -0.79, "rev-vdW-DF2": -0.88, "RPBE": -1.88, "ωB97M-V": -0.67}, "agreement": "The slab's 4 methods with dispersion agree on the sign, and span 0.21 eV, or 28% of r²SCAN+rVV10's value. RPBE, without dispersion, has the same sign as r²SCAN+rVV10."}, {"quantity": "reaction energy before anything leaves", "definition": "The energy of the path's end less that of the reactants apart.", "eV": {"r²SCAN+rVV10": -0.27, "HSE06-D3(BJ)": -0.18, "rev-vdW-DF2": -0.29, "RPBE": -0.18, "ωB97M-V": -0.15}, "agreement": "The slab's 4 methods with dispersion agree on the sign, and span 0.14 eV, or 52% of r²SCAN+rVV10's value. RPBE, without dispersion, has the same sign as r²SCAN+rVV10.", "zero_point_term_to_add_eV": {"r²SCAN+rVV10": 0.1}}, {"quantity": "desorption energy of what leaves", "definition": "The energy of the products apart less that of the path's end. It includes the surface's relaxation afterwards, and no barrier to it was searched for.", "eV": {"r²SCAN+rVV10": 0.66, "HSE06-D3(BJ)": 0.57, "rev-vdW-DF2": 0.6, "RPBE": -0.35, "ωB97M-V": 0.59}, "agreement": "The slab's 4 methods with dispersion agree on the sign, and span 0.09 eV, or 14% of r²SCAN+rVV10's value. RPBE, without dispersion, has the opposite sign to r²SCAN+rVV10."}], "notes": ["Where two minima follow each other on the path, the saddle between them wasn't located. They can differ in conformation or in bonding.", "The first search's path had its top at +0.12 eV from the reactants apart in r²SCAN+rVV10, and a saddle at which none of the step's bonds was clearly changing. So the search was repeated from another seed. This record gives the second path. The first's last energy is +0.40 eV.", "No rate is given, since the barrier or the vibrations that were calculated don't support one."], "states": {"about": "All of these are r²SCAN+rVV10's, unless a key names another method. An atom's number is its place in the cell, and a bonded neighbour is any atom within about 1.3 times the sum of the covalent radii, which at a saddle can be a mere contact. Energies count from the surface before the step, with any arriving gas far away. An imaginary wavenumber is from DFT's curvature along a direction that the optimiser's model gave, so its size is a lower limit. Stiff vibrations are the harmonic ones above 1300 cm⁻¹, of the atoms around the reacting bonds alone. A slab's gap and edges are those of the whole thin slab at its k-points, surface states and underside included, so they aren't the material's own. Where a molecule has no bound empty level, its LUMO is a state of its box. The dipole is the whole cell's, and is positive where its positive end is on top.", "in_order": [{"state": "the surface before the step", "is": "a minimum", "lengths_Å": {"H111–N129": 3.66, "O106–H111": 0.97, "Zn94–N129": 2.08, "Sn114–N129": 2.2}, "stiff_vibrations_per_cm": [3690], "bonded_neighbours_Å": {"Zn94": "O90 1.99, O82 1.99, O80 2.00, N129 2.08", "O106": "H111 0.97, Zn92 2.06, Sn114 2.18", "H111": "O106 0.97", "Sn114": "O105 1.98, O106 2.18, N129 2.20, N138 2.20, C116 2.21", "N129": "C128 1.46, C130 1.46, Zn94 2.08, Sn114 2.20"}, "bader_charges_e": {"Zn94": 1.26, "O106": -1.26, "H111": 0.58, "Sn114": 2.08, "N129": -1.19}, "gap_eV": {"r²SCAN+rVV10": 1.55, "HSE06-D3(BJ)": 2.57}, "band_edges_from_the_vacuum_eV": {"r²SCAN+rVV10": {"highest_filled": -4.92, "lowest_empty": -3.37}, "HSE06-D3(BJ)": {"highest_filled": -5.52, "lowest_empty": -2.96}}, "dipole_e_Å": -0.12}, {"state": "the arriving gas", "is": "a molecule of H₂O", "lengths_Å": {"O146–H147": 0.96}, "stiff_vibrations_per_cm": [1642, 3811, 3913], "bonded_neighbours_Å": {"O146": "H147 0.96, H148 0.96", "H147": "O146 0.96"}, "bader_charges_e": {"O146": -1.13, "H147": 0.57}, "homo_lumo_gap_eV": {"r²SCAN+rVV10": 7.22, "HSE06-D3(BJ)": 7.97}}, {"state": "the adsorbed complex", "is": "a minimum off the path, the lowest that was found with the gas whole, which may lie at another site", "energy_eV": -0.96, "lengths_Å": {"O146–H147": 0.96, "O146–Zn95": 2.29, "H148–O105": 1.61}, "stiff_vibrations_per_cm": [1638, 2671, 3652, 3845], "bonded_neighbours_Å": {"Zn95": "O88 2.06, O83 2.07, O81 2.10, O107 2.23, O103 2.24, O146 2.29", "O105": "Zn99 1.97, Sn114 2.01", "O146": "H147 0.96, H148 1.02, Zn95 2.29", "H147": "O146 0.96", "H148": "O146 1.02"}, "bader_charges_e": {"Zn95": 1.38, "O105": -1.29, "O146": -1.24, "H147": 0.58, "H148": 0.64, "sum over the atoms from the gas": -0.02}, "gap_eV": {"r²SCAN+rVV10": 1.7, "HSE06-D3(BJ)": 2.77}, "dipole_e_Å": 0.03, "other_bonds_since_the_reactants": "Zn95–O146 formed"}, {"state": "the path's start", "is": "a minimum", "energy_eV": -0.63, "lengths_Å": {"Sn114–O146": 6.36, "H147–O106": 4.45, "H111–N129": 3.68, "O146–H147": 0.96, "O106–H111": 0.97, "Zn94–N129": 2.08, "Sn114–N129": 2.19}}, {"state": "saddle 1", "is": "a saddle", "energy_eV": -0.05, "lengths_Å": {"Sn114–O146": 3.02, "H147–O106": 1.63, "H111–N129": 3.89, "O146–H147": 1.0, "O106–H111": 0.98, "Zn94–N129": 2.09, "Sn114–N129": 2.17}, "angles_deg": {"H147–O146–Sn114": 71, "N129–Sn114–O146": 85, "O146–H147–O106": 159, "H111–O106–H147": 86, "O106–H111–N129": 13, "Zn94–N129–H111": 79, "Sn114–N129–H111": 62}, "imaginary_wavenumber_per_cm": 66, "stiff_vibrations_per_cm": [1643, 3080, 3525, 3858], "bonded_neighbours_Å": {"Zn94": "O90 1.98, O80 1.99, O82 2.00, N129 2.09", "O106": "H111 0.98, Zn92 1.97", "H111": "O106 0.98", "Sn114": "O105 1.96, N138 2.17, N129 2.17, C116 2.23", "N129": "C128 1.47, C130 1.47, Zn94 2.09, Sn114 2.17", "O146": "H148 0.96, H147 1.00", "H147": "O146 1.00"}, "bader_charges_e": {"Zn94": 1.27, "O106": -1.27, "H111": 0.58, "Sn114": 1.97, "N129": -1.17, "O146": -1.22, "H147": 0.63}, "gap_eV": {"r²SCAN+rVV10": 1.69, "HSE06-D3(BJ)": 2.88}, "dipole_e_Å": -0.15, "other_bonds_since_the_reactants": "O106–Sn114 parted"}, {"state": "intermediate 1", "is": "a minimum", "energy_eV": -0.72, "lengths_Å": {"Sn114–O146": 2.12, "H147–O106": 1.02, "H111–N129": 4.7, "O146–H147": 1.52, "O106–H111": 1.0, "Zn94–N129": 2.08, "Sn114–N129": 2.21}, "stiff_vibrations_per_cm": [1677, 2661, 3027, 3830], "bonded_neighbours_Å": {"Zn94": "O90 1.97, O82 1.99, O80 2.03, N129 2.08", "O106": "H111 1.00, H147 1.02, Zn92 2.01", "H111": "O106 1.00", "Sn114": "O105 1.99, O146 2.12, N138 2.20, N129 2.21, C116 2.21", "N129": "C128 1.47, C130 1.47, Zn94 2.08, Sn114 2.21", "O146": "H148 0.96, Sn114 2.12", "H147": "O106 1.02"}, "bader_charges_e": {"Zn94": 1.26, "O106": -1.3, "H111": 0.64, "Sn114": 2.1, "N129": -1.19, "O146": -1.23, "H147": 0.65}, "gap_eV": {"r²SCAN+rVV10": 1.62, "HSE06-D3(BJ)": 2.72}, "dipole_e_Å": -0.28, "other_bonds_since_the_reactants": "O106–Sn114 parted"}, {"state": "intermediate 2", "is": "a minimum", "energy_eV": -0.17, "lengths_Å": {"Sn114–O146": 2.07, "H147–O106": 0.98, "H111–N129": 1.6, "O146–H147": 4.37, "O106–H111": 1.04, "Zn94–N129": 3.45, "Sn114–N129": 2.13}, "other_bonds_since_the_reactants": "Zn94–O105 and Zn96–O108 formed, and O106–Sn114 parted"}, {"state": "saddle 2", "is": "a saddle", "energy_eV": -0.16, "lengths_Å": {"Sn114–O146": 2.06, "H147–O106": 0.97, "H111–N129": 1.36, "O146–H147": 4.19, "O106–H111": 1.16, "Zn94–N129": 3.48, "Sn114–N129": 2.16}, "angles_deg": {"H147–O146–Sn114": 75, "N129–Sn114–O146": 90, "O146–H147–O106": 92, "H111–O106–H147": 113, "O106–H111–N129": 172, "Zn94–N129–H111": 73, "Sn114–N129–H111": 108}, "imaginary_wavenumber_per_cm": 350, "stiff_vibrations_per_cm": [1392, 1682, 3693, 3863], "bonded_neighbours_Å": {"Zn94": "O80 1.98, O105 1.99, O90 1.99, O82 2.02", "O106": "H147 0.97, H111 1.16, Zn92 1.98", "H111": "O106 1.16", "Sn114": "O105 2.06, O146 2.06, N129 2.16, N138 2.20, C116 2.23", "N129": "C130 1.47, C128 1.47, Sn114 2.16", "O146": "H148 0.96, Sn114 2.06", "H147": "O106 0.97"}, "bader_charges_e": {"Zn94": 1.29, "O106": -1.25, "H111": 0.58, "Sn114": 2.12, "N129": -1.2, "O146": -1.23, "H147": 0.6}, "gap_eV": {"r²SCAN+rVV10": 1.65, "HSE06-D3(BJ)": 2.71}, "dipole_e_Å": -0.2, "other_bonds_since_the_reactants": "Zn94–O105 and Zn96–O108 formed, and O106–Sn114 parted"}, {"state": "the path's end", "is": "a minimum", "energy_eV": -0.27, "lengths_Å": {"Sn114–O146": 2.06, "H147–O106": 0.96, "H111–N129": 1.07, "O146–H147": 4.46, "O106–H111": 1.6, "Zn94–N129": 3.49, "Sn114–N129": 2.25}, "stiff_vibrations_per_cm": [1407, 1570, 2526, 3772, 3856], "bonded_neighbours_Å": {"Zn94": "O80 1.96, O105 1.99, O90 1.99, O82 2.02", "O106": "H147 0.96, Zn92 1.93", "H111": "N129 1.07", "Sn114": "O105 2.03, O146 2.06, N138 2.18, N129 2.25, C116 2.23", "N129": "H111 1.07, C130 1.48, C128 1.48, Sn114 2.25", "O146": "H148 0.96, Sn114 2.06", "H147": "O106 0.96"}, "bader_charges_e": {"Zn94": 1.29, "O106": -1.25, "H111": 0.51, "Sn114": 2.11, "N129": -1.17, "O146": -1.22, "H147": 0.55}, "gap_eV": {"r²SCAN+rVV10": 1.68, "HSE06-D3(BJ)": 2.92}, "dipole_e_Å": -0.12, "other_bonds_since_the_reactants": "Zn94–O105 and Zn96–O108 formed, and O106–Sn114 parted"}, {"state": "the surface after the step", "is": "a minimum", "lengths_Å": {"Sn114–O146": 1.99, "H147–O106": 0.96, "O146–H147": 4.8}, "stiff_vibrations_per_cm": [3827, 3829], "bonded_neighbours_Å": {"Zn94": "O90 1.96, O82 1.97, O80 1.97, O105 2.10", "O106": "H147 0.96, Zn92 2.08, Zn101 2.16, Zn98 2.19", "Sn114": "O105 1.94, O146 1.99, N138 2.15, C116 2.19", "O146": "H148 0.96, Sn114 1.99", "H147": "O106 0.96"}, "bader_charges_e": {"Zn94": 1.29, "O106": -1.25, "Sn114": 2.0, "O146": -1.21, "H147": 0.55}, "gap_eV": {"r²SCAN+rVV10": 1.63, "HSE06-D3(BJ)": 2.94}, "band_edges_from_the_vacuum_eV": {"r²SCAN+rVV10": {"highest_filled": -4.73, "lowest_empty": -3.1}, "HSE06-D3(BJ)": {"highest_filled": -5.56, "lowest_empty": -2.63}}, "dipole_e_Å": 0.06, "other_bonds_since_the_reactants": "Zn93–O104, Zn94–O105, Zn96–O108, Zn98–O106 and Zn101–O106 formed, and Zn95–O107 and O106–Sn114 parted"}, {"state": "the leaving gas", "is": "a molecule of C₂H₇N", "lengths_Å": {"H111–N129": 1.01}, "stiff_vibrations_per_cm": [1477, 3516], "bonded_neighbours_Å": {"H111": "N129 1.01", "N129": "H111 1.01, C130 1.45, C128 1.45"}, "bader_charges_e": {"H111": 0.34, "N129": -1.03}, "homo_lumo_gap_eV": {"r²SCAN+rVV10": 5.15, "HSE06-D3(BJ)": 5.6}}]}, "structures": {"about": "Positions in Å of the reacting groups and the atoms that hold them, with the vacuum along +z. The slab is periodic in its plane, so two bonded atoms may be printed a cell apart. The minima and saddles are r²SCAN+rVV10's.", "the path's start": "O80 1.87 6.43 14.87; O82 1.80 3.03 14.88; O90 -0.88 4.94 14.79; Zn92 0.78 7.95 15.51; Zn94 0.98 4.74 15.48; O105 -1.19 3.54 17.29; O106 0.28 7.11 17.33; H111 -0.16 7.90 17.67; Sn114 -0.55 5.24 18.11; C116 -0.54 5.15 20.32; C128 2.62 5.43 17.86; N129 1.46 4.60 17.50; C130 1.73 3.23 17.94; H131 2.86 5.37 18.93; H132 2.44 6.47 17.61; H133 3.52 5.08 17.32; H134 0.87 2.59 17.75; H135 1.97 3.19 19.01; H136 2.61 2.81 17.42; N138 -2.42 6.22 17.51; O146 4.85 8.54 18.83; H147 3.99 8.67 19.25; H148 4.92 9.29 18.17", "saddle 1": "O80 1.89 6.39 14.87; O82 1.78 3.06 14.92; O90 -0.92 4.92 14.83; Zn92 0.83 7.96 15.45; Zn94 0.93 4.77 15.52; O105 -1.32 3.33 17.31; O106 0.29 7.35 17.25; H111 -0.20 8.19 17.38; Sn114 -0.73 4.92 18.30; C116 -1.01 4.38 20.45; C128 2.41 5.47 17.99; N129 1.30 4.61 17.57; C130 1.66 3.23 17.96; H131 2.57 5.43 19.08; H132 2.22 6.50 17.70; H133 3.34 5.13 17.52; H134 0.83 2.55 17.78; H135 1.94 3.18 19.02; H136 2.54 2.89 17.39; N138 -2.37 6.15 17.60; O146 0.45 7.25 19.82; H147 0.59 7.40 18.85; H148 1.30 7.44 20.24", "saddle 2": "O80 1.77 6.29 14.90; O82 1.80 3.09 14.94; O90 -1.11 4.98 14.55; Zn92 0.88 7.99 15.44; Zn94 0.67 4.71 15.38; O105 -0.40 3.86 16.82; O106 1.32 7.81 17.36; H111 1.19 6.81 17.93; Sn114 -0.77 4.80 18.61; C116 -1.14 2.82 19.56; C128 1.59 6.24 19.98; N129 1.21 5.67 18.68; C130 2.29 4.81 18.20; H131 1.73 5.46 20.74; H132 0.82 6.93 20.33; H133 2.54 6.77 19.88; H134 1.96 4.21 17.35; H135 2.63 4.12 18.98; H136 3.16 5.42 17.89; N138 -2.17 6.13 17.55; O146 -1.32 5.93 20.24; H147 0.83 8.54 17.77; H148 -1.27 5.42 21.05", "the path's end": "O80 1.75 6.28 14.88; O82 1.81 3.09 14.94; O90 -1.13 4.98 14.57; Zn92 0.89 7.99 15.52; Zn94 0.68 4.71 15.37; O105 -0.37 3.82 16.81; O106 1.49 7.73 17.34; H111 1.20 6.34 18.07; Sn114 -0.92 4.69 18.56; C116 -1.70 2.74 19.34; C128 1.56 6.10 20.03; N129 1.17 5.50 18.73; C130 2.23 4.56 18.30; H131 1.53 5.35 20.82; H132 0.86 6.89 20.29; H133 2.57 6.51 19.93; H134 1.90 3.99 17.44; H135 2.45 3.86 19.11; H136 3.13 5.13 18.06; N138 -2.15 6.19 17.58; O146 -1.14 5.68 20.35; H147 1.18 8.51 17.81; H148 -1.91 5.35 20.82"}, "notes_on_the_results": {"doubts": ["Intermediate 2 lies 0.55 eV above intermediate 1. No path up to it was converged, so a higher saddle may lie there.", "By intermediate 2, Zn96–O108 formed too. The equation doesn't show that, and the energies include it.", "At saddle 1 none of the step's own bonds is clearly forming or breaking: each is either well beyond a bond's length or little changed by the unstable mode, in which H111 moves most. So it's either a very loose saddle or that of another motion on the way, such as a group's turning. Values that rest on it are this path's, and a better path may lie lower.", "This path's product lies 1.1 eV above the lowest that was found in r²SCAN+rVV10, so the rise to it is this path's alone, and the step's may be far lower."]}, "run_times": ["search for the lowest product with the learned potential PET-MAD and D3(BJ), 2 runs (148 to 155 atoms): 688 to 1,024 s each on 16 vCPUs (AMD EPYC).", "first guesses at the step's saddles with the learned potential PET-MAD and D3(BJ), 3 runs (148 to 155 atoms): 508 to 1,081 s each on 16 vCPUs (AMD EPYC, Intel Xeon).", "relaxations with a learned potential, and not DFT, 4 runs (138 to 148 atoms): 38 to 82 s each on one shared H100.", "checks of the proposed structures with the learned potential PET-MAD and D3(BJ), 4 runs (148 to 155 atoms): 61 to 510 s each on 8 vCPUs (AMD EPYC, Intel Xeon).", "r²SCAN+rVV10 relaxation in our DFT code, with the learned potential PET-MAD choosing the steps, 23 runs (114 to 148 atoms): 40 to 269 s each on 16 vCPUs (AMD EPYC, Intel Xeon).", "r²SCAN+rVV10 single point in our DFT code, with a search for lower electronic states, 35 runs (114 to 148 atoms): 56 to 159 s each on 16 vCPUs (AMD EPYC, Intel Xeon, Intel Xeon 6975P-C, Intel Xeon Platinum 8488C).", "r²SCAN+rVV10 relaxation of a molecule in our DFT code, with the learned potential PET-MAD choosing the steps (41 atoms): 99 s on 16 vCPUs (Intel Xeon).", "r²SCAN+rVV10 single point of a molecule in our DFT code, with a search for lower electronic states (41 atoms): 117 s on 16 vCPUs (Intel Xeon).", "relaxations with the learned potential PET-MAD and D3(BJ), 2 runs (138 to 145 atoms): 84 to 142 s each on 16 vCPUs (AMD EPYC, Intel Xeon).", "search for the step's paths with the learned potential PET-MAD and D3(BJ), 2 runs (148 atoms): 10,669 to 11,289 s each on 16 vCPUs (AMD EPYC).", "searches for saddles and their ends with a learned potential, and not DFT, 6 runs (148 atoms): 35 to 882 s each on one shared H100.", "turning groups about their bonds, with no energies, 2 runs: 3 s each on 4 vCPUs (AMD EPYC).", "r²SCAN+rVV10 relaxation of a molecule in our DFT code, with the learned potential PET-MAD choosing the steps, 4 runs (3 to 10 atoms): 12 to 32 s each on 8 vCPUs (AMD EPYC, Intel Xeon).", "r²SCAN+rVV10 single point of a molecule in our DFT code, with a search for lower electronic states, 4 runs (3 to 10 atoms): 15 to 30 s each on 8 vCPUs (AMD EPYC, AMD EPYC 9755, Intel Xeon).", "r²SCAN+rVV10 search for saddles and their ends in our DFT code, with the learned potential PET-MAD choosing the steps, 2 runs (148 atoms): 2,290 to 5,966 s each on 16 vCPUs (AMD EPYC, Intel Xeon).", "rev-vdW-DF2 single point in our DFT code, with a search for lower electronic states, 4 runs (138 to 148 atoms): 48 to 168 s each on 16 vCPUs (AMD EPYC, Intel Xeon).", "RPBE single point in our DFT code, with a search for lower electronic states, 4 runs (138 to 148 atoms): 51 to 95 s each on 16 vCPUs (Intel Xeon).", "HSE06-D3(BJ) single point in our DFT code, with a search for lower electronic states, 2 runs (138 to 145 atoms): 210 to 479 s each on 16 vCPUs (AMD EPYC, Intel Xeon).", "ωB97M-V single point in our DFT code, with a search for lower electronic states (138 atoms): 1,130 s on 16 vCPUs (Intel Xeon).", "rev-vdW-DF2 single point of a molecule in our DFT code, with a search for lower electronic states, 3 runs (3 to 10 atoms): 11 to 46 s each on 8 vCPUs (AMD EPYC, Intel Xeon).", "RPBE single point of a molecule in our DFT code, with a search for lower electronic states, 3 runs (3 to 10 atoms): 6 to 10 s each on 8 vCPUs (AMD EPYC, AMD EPYC 9755).", "HSE06-D3(BJ) single point of a molecule in our DFT code, with a search for lower electronic states, 3 runs (3 to 10 atoms): 12 to 50 s each on 8 vCPUs (AMD EPYC, Intel Xeon).", "ωB97M-V single point of a molecule in our DFT code, with a search for lower electronic states, 3 runs (3 to 10 atoms): 34 to 132 s each on 8 vCPUs (AMD EPYC, Intel Xeon).", "ωB97M-V single point in our DFT code, with a search for lower electronic states, 3 runs (145 to 148 atoms): 31 to 32 s each on one H100.", "rev-vdW-DF2 single points on 5 structures in our DFT code, with a search for lower electronic states, 2 runs (148 atoms): 336 to 418 s each on 16 vCPUs (Intel Xeon).", "RPBE single points on 5 structures in our DFT code, with a search for lower electronic states, 2 runs (148 atoms): 249 to 729 s each on 16 vCPUs (Intel Xeon).", "HSE06-D3(BJ) single points on 5 structures in our DFT code, with a search for lower electronic states (148 atoms): 1,450 s on 16 vCPUs (Intel Xeon).", "ωB97M-V single points on 5 structures in our DFT code, with a search for lower electronic states, 2 runs (148 atoms): 131 to 145 s each on one H100.", "r²SCAN+rVV10 force constants by finite differences in our DFT code, 13 runs (138 to 148 atoms): 683 to 2,216 s each on 16 vCPUs (AMD EPYC, Intel Xeon).", "r²SCAN+rVV10 force constants by finite differences in our DFT code, 3 runs (3 to 10 atoms): 35 to 174 s each on 8 vCPUs (AMD EPYC, Intel Xeon).", "HSE06-D3(BJ) single point in our DFT code, with a search for lower electronic states, 2 runs (148 atoms): 17 to 19 s each on one H100.", "HSE06-D3(BJ) single points on 5 structures in our DFT code, with a search for lower electronic states (148 atoms): 76 s on one H100."]}